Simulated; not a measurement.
{"formula": "ScIn3", "space_group": "Pm-3m", "property": "surface energy and work function", "of": {"face": "(1 1 0)", "termination": "half a plane of ScIn, with 2 In at 1.59 Å beneath it as cut"}, "method": {"name": "r²SCAN on a slab", "program": "dft", "known_error": "In our r²SCAN tests, work functions were 0.2 eV too low on average and up to 0.7 (37 faces of 16 crystals), and five elements' mean surface energies within 21% of measurement; compounds' are untested."}, "notes": ["The surface stress is rough: in our test on one face of a metal, it went from 0.8 to 1.9 N/m with the mesh and the thickness.", "The cut leaves half of one plane on each side, and a face that ends in a whole plane can have very different values.", "The cut breaks 21.0 In–In (3.18 Å) and 21.0 Sc–In (3.18 Å) bonds per nm², for the two new faces together.", "The slab is bare and stoichiometric. A learned potential (PET-OMat) chose its cut and starting positions, from which r²SCAN relaxed it. A reconstruction may have been missed, and no other thickness was tried."], "values": {"surface_energy_J_per_m2": 0.77, "work_function_eV": 3.91, "tensile_surface_stress_averaged_over_directions_N_per_m": 1.9, "outer_atoms_move_out_from_slab_middle_A": {"Sc": -0.31, "In": 0.08}}, "structure": {"cell": {"a": 4.491}, "sites": [["Sc", "1a", 0, 0, 0], ["In", "3c", 0, 0.5, 0.5]], "relaxed_in": "r²SCAN", "starting_structure": "a measured one from the Crystallography Open Database", "slab": {"atoms": 40, "thickness_A": 15.9, "surface_cell": {"a": 6.35, "b": 8.98, "gamma": 90.0}}}, "ground_state": {"method": "r²SCAN", "program": "dft", "energy_above_hull_meV_per_atom": 0, "magnetic_order": "none"}, "notes_on_the_results": {"notes": ["Another cut of this face gives 0.82 J/m², as the mean of its two sides.", "Another cut of this face gives 0.76 J/m²."]}, "run_times": {"this_property": ["The learned potential PET-OMat, first guess at the structure, which DFT may not use (4 atoms): 9 s on 4 vCPUs (AMD EPYC).", "The learned potential PET-OMat, screening and relaxations of candidate slabs, 3 runs (at most 112 atoms): from 19 s (1 face) to 56 s (9 faces) on 16 vCPUs (Intel Xeon), summing to 1.7 min.", "r²SCAN relaxation in a fixed cell, 5 runs (cell with vacuum): from 15 s (12 atoms, 81 k-points, 4 steps) to 63 s (40 atoms, 30 k-points, 5 steps) on 16 vCPUs (AMD EPYC), summing to 3.2 min.", "r²SCAN single point, 4 runs (cell with vacuum): from 15 s (24 atoms, 81 k-points) to 47 s (40 atoms, 63 k-points) on 16 vCPUs (AMD EPYC), summing to 2.2 min.", "r²SCAN single point, 5 runs: from 17 s (4 atoms, 2,535 k-points) to 69 s (8 atoms, 1,323 k-points) on 4 vCPUs (AMD EPYC), summing to 3.3 min.", "Together these used 2.1 vCPU-hours.", "These runs were for 5 cuts of its faces together."]}}